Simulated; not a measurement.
{"formula": "BaSrCu2Ge2", "space_group": "P-3m1", "property": "electric field gradients and quadrupole couplings", "method": {"name": "r²SCAN", "program": "dft", "known_error": "In our tests on 74 crystals, 83 quadrupole couplings of various elements lay typically 10% from the measured ones, and within 25% four times in five, though small ones can be far off."}, "notes": ["The gradients are for atoms at rest. Vzz is the tensor's principal value of largest size. A coupling is the size of eQVzz/h, for the isotope's tabulated quadrupole moment Q (Stone, IAEA, INDC(NDS)-0833, 2021)."], "caution": "Some of these results are doubtful; see the notes after them.", "values": {"sites": {"Ba": {"Vzz_1e21_V_per_m2": -12.8, "asymmetry": 0.0, "isotope": "137Ba", "quadrupole_coupling_size_MHz": 72.9, "highest_NQR_line_MHz": 36.4}, "Sr": {"Vzz_1e21_V_per_m2": -3.46, "asymmetry": 0.0, "isotope": "87Sr", "quadrupole_coupling_size_MHz": 25.5, "highest_NQR_line_MHz": 4.26}, "Cu": {"Vzz_1e21_V_per_m2": 3.69, "asymmetry": 0.0, "Vzz_axis": "along c", "isotope": "63Cu", "quadrupole_coupling_size_MHz": 19.6, "highest_NQR_line_MHz": 9.81}, "Ge": {"Vzz_1e21_V_per_m2": -4.22, "asymmetry": 0.0, "isotope": "73Ge", "quadrupole_coupling_size_MHz": 20.0, "highest_NQR_line_MHz": 3.33}}}, "structure": {"cell": {"a": 4.22, "c": 9.58}, "sites": [["Ba", "1a", 0, 0, 0], ["Sr", "1b", 0, 0, 0.5], ["Cu", "2d", "1/3", "2/3", 0.2623], ["Ge", "2d", "1/3", "2/3", 0.7407]], "relaxed_in": "r²SCAN", "starting_structure": "a calculated one from the Alexandria database"}, "ground_state": {"method": "r²SCAN", "program": "dft", "energy_above_hull_meV_per_atom": 46, "magnetic_order": "none"}, "notes_on_the_results": {"notes": ["By Löwdin's projections, Cu's d orbitals hold 9.71 electrons, and dxy + dx²−y² − (dxz + dyz)/2 − dz² is −0.09, with z along the axis of Vzz. These counts move charge from anions to cations, so they compare only between sites with like neighbours, and to about 0.03 electron. A positive imbalance makes Vzz more positive, but uneven p orbitals, which aren't counted, often outweigh it.", "At Ba, Sr and Ge, a coarser mesh of k-points may change the gradient by up to a quarter, or by 0.04 × 10²¹ V/m² where it is small."]}, "run_times": {"this_property": ["r²SCAN single point with electric field gradients (6 atoms, 3,087 k-points): 14 s on 16 vCPUs (AMD EPYC).", "r²SCAN single point with electric field gradients (6 atoms, 1,575 k-points): 23 s on 4 vCPUs (AMD EPYC).", "r²SCAN single point (6 atoms, 576 k-points): 15 s on 4 vCPUs (AMD EPYC).", "Together these used 6.3 vCPU-minutes."]}}